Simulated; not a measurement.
{"material": "amorphous Sr₀.₆Hf₀.₄O₁.₄ on SiGe", "family": "amorphous insulators on silicon, germanium and other cubic channels", "design": {"channel": "SiGe", "host": "Sr", "guest": "Hf", "share": 0.4, "nitrogen": 0}, "what": "one cell of amorphous Sr₀.₆Hf₀.₄O₁.₄", "formula": "Hf17Sr25O59", "method": "Quenched from the melt with the learned potential PET-MAD, which also gave the vibrations, and relaxed with its cell in r²SCAN (our DFT code). The gap with vibrations is from one snapshot, so its difference from the gap at rest is noisy. A gap is at Γ. It passes over one filled level for every 20 anions, and up to as many empty ones that are spread over fewer than ten atoms. The optical permittivity is from r²SCAN in VASP.", "check_against_measurements": {"summary": "This method failed its check, against internal photoemission from one group on 12 channels and photoemission from seven groups on silicon. Between channels, a change in the insulator's conduction edge over the channel's valence edge was 0.68 eV off (root mean square), where 0.5 was allowed and predicting no change gives 0.70. A change of insulator was 0.69 eV off for electrons, against 0.64, and 0.87 for holes, against 0.92. Without silica, both were about twice as far off as predicting no change. Against internal photoemission, the conduction edges of insulators other than silica lay 0.5 eV too low on silicon, on average, and 0.5 eV too high on germanium. Barriers for holes were 0.7 eV too high on average, and Al₂O₃'s and HfO₂'s on silicon 0.9 to 2.3 eV too high. Nine of the alloy channels weren't compared, SiGe among them. The channel's gap, which the barrier for electrons subtracts, is unchecked, as are the density, the permittivity and the bonds.", "properties": {}}, "caveats": ["By our own rule, a cell is partly crystallised if its cations' strongest Bragg peak is over half a perfect crystal's. Glassy ones have 0.15 to 0.4 of it, and some lie between.", "The hybrid's gaps of these glasses can miss those of real films by about 2 eV either way. Silica's is 9.9 eV against a measured 8.9 (Afanas'ev and Stesmans, 2000)."], "quench_ps": 13.8, "partly_crystallised": false, "density_g_cm3": 6.109, "optical_permittivity_zz": 3.353, "gap_ev": {"r2scan": 3.785, "hse06": 4.743, "dielectric_dependent_pbe0": 5.901, "dielectric_dependent_pbe0_with_vibrations": 5.527}, "cations": {"Hf": {"anions_around": 5.412, "median_bond_angstrom": 2.055}, "Sr": {"anions_around": 6.28, "median_bond_angstrom": 2.556}}, "largest_force_left_ev_angstrom": 0.032, "structure_from_learned_potential": {"lattice_angstrom": [[11.964, 0.0, 0.0], [0.0, 11.964, 0.0], [0.0, 0.0, 11.964]], "sites_fractional": [["O", 0.028, 0.1466, 0.0555], ["O", 0.1951, 0.7709, 0.7144], ["Sr", 0.2806, 0.8266, 0.9046], ["O", 0.0756, 0.3704, 0.5157], ["Sr", 0.8524, 0.1119, 0.2344], ["Sr", 0.6755, 0.458, 0.5805], ["O", 0.2524, 0.3153, 0.8194], ["Sr", 0.3227, 0.3474, 0.076], ["O", 0.3783, 0.4626, 0.2329], ["O", 0.3086, 0.1403, 0.0273], ["Hf", 0.9179, 0.998, 0.6467], ["O", 0.6799, 0.0343, 0.3245], ["Sr", 0.5939, 0.8431, 0.2751], ["O", 0.0124, 0.8981, 0.5419], ["O", 0.319, 0.2381, 0.4903], ["Hf", 0.2149, 0.5121, 0.8801], ["Hf", 0.7997, 0.2645, 0.7524], ["Sr", 0.5332, 0.0108, 0.732], ["O", 0.8622, 0.5137, 0.4706], ["Hf", 0.5581, 0.2942, 0.8471], ["O", 0.5129, 0.2969, 0.0029], ["Sr", 0.8918, 0.2665, 0.4875], ["Sr", 0.843, 0.5154, 0.8609], ["Hf", 0.2978, 0.1514, 0.8625], ["O", 0.557, 0.6193, 0.5831], ["O", 0.135, 0.1163, 0.8306], ["O", 0.12, 0.92, 0.0095], ["O", 0.9107, 0.1469, 0.719], ["O", 0.7085, 0.1422, 0.0893], ["O", 0.4437, 0.1941, 0.7766], ["Sr", 0.7021, 0.7494, 0.6399], ["O", 0.8685, 0.6327, 0.6873], ["O", 0.3604, 0.5115, 0.9571], ["Hf", 0.0284, 0.0241, 0.9235], ["O", 0.7655, 0.9436, 0.6524], ["O", 0.0816, 0.6236, 0.5215], ["O", 0.4435, 0.7511, 0.9916], ["O", 0.7159, 0.3616, 0.8708], ["O", 0.0892, 0.1288, 0.5606], ["O", 0.4609, 0.2236, 0.2885], ["Sr", 0.6222, 0.2257, 0.4152], ["Sr", 0.4771, 0.5942, 0.1243], ["Hf", 0.7227, 0.0602, 0.9541], ["Hf", 0.9649, 0.5264, 0.6016], ["O", 0.7161, 0.2612, 0.6076], ["O", 0.8842, 0.3933, 0.6772], ["O", 0.8726, 0.6747, 0.214], ["Sr", 0.8237, 0.4812, 0.2791], ["O", 0.998, 0.9373, 0.2804], ["Hf", 0.4509, 0.5947, 0.46], ["Sr", 0.1888, 0.9641, 0.655], ["O", 0.5633, 0.8093, 0.7785], ["O", 0.087, 0.5302, 0.7363], ["O", 0.7232, 0.8218, 0.4447], ["O", 0.5634, 0.029, 0.5302], ["O", 0.4721, 0.6827, 0.3219], ["O", 0.3161, 0.4857, 0.4754], ["O", 0.1341, 0.6983, 0.2768], ["Sr", 0.4882, 0.5992, 0.8028], ["Hf", 0.5866, 0.8023, 0.9426], ["O", 0.5245, 0.4237, 0.4399], ["O", 0.1363, 0.4119, 0.0019], ["O", 0.5833, 0.9763, 0.9541], ["Hf", 0.1559, 0.245, 0.4449], ["O", 0.8962, 0.3803, 0.1117], ["O", 0.6675, 0.6523, 0.9278], ["Sr", 0.6929, 0.3435, 0.0911], ["O", 0.0085, 0.9334, 0.7755], ["Hf", 0.219, 0.641, 0.6223], ["Sr", 0.1725, 0.0542, 0.1706], ["O", 0.9351, 0.3078, 0.8764], ["Sr", 0.493, 0.095, 0.1235], ["O", 0.6766, 0.1552, 0.8242], ["O", 0.534, 0.4166, 0.7401], ["Sr", 0.1585, 0.5192, 0.3517], ["Sr", 0.0128, 0.73, 0.8088], ["O", 0.6769, 0.8075, 0.095], ["O", 0.1621, 0.6582, 0.9362], ["Hf", 0.0455, 0.0113, 0.4177], ["O", 0.211, 0.9889, 0.4067], ["Sr", 0.0745, 0.2828, 0.7243], ["O", 0.3081, 0.549, 0.7299], ["O", 0.87, 0.0589, 0.4813], ["O", 0.7793, 0.2875, 0.3226], ["O", 0.0425, 0.1666, 0.3412], ["O", 0.3292, 0.7061, 0.514], ["Sr", 0.0478, 0.7368, 0.1052], ["Hf", 0.0068, 0.3105, 0.0204], ["Sr", 0.9516, 0.7493, 0.3868], ["Hf", 0.714, 0.9797, 0.4773], ["O", 0.6822, 0.5405, 0.1406], ["Hf", 0.7701, 0.6706, 0.0816], ["Sr", 0.4015, 0.0619, 0.4091], ["O", 0.3313, 0.9982, 0.796], ["O", 0.4134, 0.9503, 0.2432], ["O", 0.2179, 0.3197, 0.3055], ["Sr", 0.3634, 0.3625, 0.6509], ["Hf", 0.3833, 0.3564, 0.3561], ["O", 0.867, 0.9875, 0.9557], ["Sr", 0.2903, 0.804, 0.3338], ["O", 0.9001, 0.6687, 0.9759]]}, "structure_after_r2scan": {"lattice_angstrom": [[12.133, 0.06, 0.281], [0.06, 12.078, 0.164], [0.281, 0.164, 11.451]], "sites_fractional": [["O", 0.0268, 0.1427, 0.07], ["O", 0.205, 0.778, 0.6848], ["Sr", 0.2873, 0.8204, 0.8848], ["O", 0.0836, 0.3625, 0.5057], ["Sr", 0.8528, 0.0877, 0.2158], ["Sr", 0.6889, 0.4582, 0.5901], ["O", 0.2463, 0.3187, 0.8222], ["Sr", 0.3199, 0.3511, 0.0772], ["O", 0.3741, 0.4679, 0.2382], ["O", 0.3106, 0.1461, 0.0346], ["Hf", 0.9103, 0.0046, 0.6653], ["O", 0.6826, 0.0262, 0.3255], ["Sr", 0.6033, 0.8406, 0.2869], ["O", 0.0002, 0.8974, 0.5522], ["O", 0.3149, 0.246, 0.4982], ["Hf", 0.2058, 0.5156, 0.8752], ["Hf", 0.8044, 0.257, 0.7641], ["Sr", 0.5264, 0.0206, 0.7449], ["O", 0.8822, 0.4987, 0.4577], ["Hf", 0.5617, 0.3006, 0.8557], ["O", 0.5192, 0.322, 0.0198], ["Sr", 0.8926, 0.2758, 0.4693], ["Sr", 0.8732, 0.4987, 0.8716], ["Hf", 0.2905, 0.1558, 0.8655], ["O", 0.5626, 0.6177, 0.5764], ["O", 0.1289, 0.1205, 0.8362], ["O", 0.1284, 0.9244, 0.0093], ["O", 0.8693, 0.1019, 0.8108], ["O", 0.7111, 0.1382, 0.0746], ["O", 0.4419, 0.2062, 0.7944], ["Sr", 0.6965, 0.7467, 0.6644], ["O", 0.8645, 0.6152, 0.6758], ["O", 0.3526, 0.5177, 0.9489], ["Hf", 0.0207, 0.0224, 0.9348], ["O", 0.756, 0.9431, 0.6715], ["O", 0.0913, 0.6202, 0.5193], ["O", 0.4224, 0.7604, 0.042], ["O", 0.7227, 0.3668, 0.8632], ["O", 0.0233, 0.1242, 0.5982], ["O", 0.4675, 0.223, 0.2953], ["Sr", 0.6264, 0.223, 0.4216], ["Sr", 0.4992, 0.566, 0.1041], ["Hf", 0.7397, 0.0484, 0.9429], ["Hf", 0.9734, 0.513, 0.5958], ["O", 0.7298, 0.2556, 0.6107], ["O", 0.8957, 0.3763, 0.6708], ["O", 0.8666, 0.6886, 0.2034], ["Sr", 0.8348, 0.4907, 0.2633], ["O", 0.0114, 0.9386, 0.2863], ["Hf", 0.4667, 0.5886, 0.4462], ["Sr", 0.1777, 0.9771, 0.6596], ["O", 0.5059, 0.8127, 0.7959], ["O", 0.0707, 0.509, 0.7515], ["O", 0.7122, 0.8212, 0.4643], ["O", 0.5604, 0.0386, 0.5371], ["O", 0.507, 0.6627, 0.2969], ["O", 0.3199, 0.4963, 0.4778], ["O", 0.1388, 0.6949, 0.2587], ["Sr", 0.4795, 0.6017, 0.7934], ["Hf", 0.5585, 0.8089, 0.9594], ["O", 0.5241, 0.416, 0.4432], ["O", 0.1356, 0.4155, 0.0111], ["O", 0.5925, 0.9752, 0.9485], ["Hf", 0.1604, 0.2342, 0.4307], ["O", 0.9026, 0.3878, 0.0973], ["O", 0.643, 0.6699, 0.9216], ["Sr", 0.7046, 0.3339, 0.1035], ["O", 0.0055, 0.9291, 0.7863], ["Hf", 0.2382, 0.6497, 0.5892], ["Sr", 0.1784, 0.0458, 0.173], ["O", 0.9435, 0.2986, 0.8773], ["Sr", 0.4991, 0.0991, 0.1228], ["O", 0.6647, 0.1643, 0.8317], ["O", 0.5378, 0.4204, 0.7401], ["Sr", 0.1702, 0.514, 0.3361], ["Sr", 0.0152, 0.7277, 0.7734], ["O", 0.6691, 0.8125, 0.0947], ["O", 0.154, 0.6642, 0.9196], ["Hf", 0.0245, 0.0207, 0.4275], ["O", 0.1908, 0.0543, 0.438], ["Sr", 0.0808, 0.2873, 0.7193], ["O", 0.3005, 0.5573, 0.718], ["O", 0.8583, 0.0576, 0.481], ["O", 0.7711, 0.2946, 0.3052], ["O", 0.0294, 0.1746, 0.3432], ["O", 0.3486, 0.7127, 0.4739], ["Sr", 0.0421, 0.7438, 0.0862], ["Hf", 0.0163, 0.3041, 0.0225], ["Sr", 0.9709, 0.7492, 0.3813], ["Hf", 0.7091, 0.978, 0.49], ["O", 0.7024, 0.539, 0.1168], ["Hf", 0.7684, 0.6832, 0.0667], ["Sr", 0.3971, 0.0576, 0.4214], ["O", 0.3251, 0.0095, 0.7898], ["O", 0.407, 0.9546, 0.2496], ["O", 0.2283, 0.3081, 0.2927], ["Sr", 0.3691, 0.3692, 0.6555], ["Hf", 0.3888, 0.3531, 0.3625], ["O", 0.8725, 0.976, 0.0124], ["Sr", 0.3283, 0.7698, 0.2524], ["O", 0.8937, 0.6815, 0.9503]]}, "run_times": ["r²SCAN and HSE06 on the channel's crystal in our DFT code (8 atoms): 40 s on 16 vCPUs (AMD EPYC).", "melt, quench and vibrations of the glass with PET-MAD, 6 runs (101 atoms): 1,459 to 1,551 s each on 4 vCPUs (AMD EPYC).", "r²SCAN relaxation of the glass in our DFT code, 6 runs (101 atoms): 190 to 636 s each on 16 vCPUs (AMD EPYC, Intel Xeon).", "levels of the glass in our DFT code, once with HSE06 and twice with dielectric-dependent PBE0, 6 runs (101 atoms): 449 to 887 s each on 16 vCPUs (AMD EPYC, Intel Xeon).", "melt and quench of the insulator on the channel with PET-MAD, 10 runs (224 atoms): 531 to 1,020 s each on 16 vCPUs (AMD EPYC, Intel Xeon).", "r²SCAN relaxation of the stack in our DFT code, 10 runs (224 atoms): 263 to 1,300 s each on 16 vCPUs (AMD EPYC, Intel Xeon)."]}